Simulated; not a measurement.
{"formula": "AgZnPO4", "space_group": "P2_1", "property": "effective masses", "method": {"name": "r²SCAN without spin–orbit coupling or phonons, as the bare bands' conductivity masses, averaged over each edge's carriers at 300 K", "program": "The DFT code and BoltzTraP2 26.3.1", "known_error": "We have no test on bands as narrow as its holes', whose masses depend strongly on the functional, and whose real carriers often hop as small polarons, while in our tests the electrons' masses of 12 semiconductors were 8% off HSE06's."}, "notes": ["A carrier's mass is the harmonic mean over directions.", "The distance to the next band is the least at one k-point, among the states within 0.1 eV of the edge.", "Values are capped at 50 mₑ. A heavier mass is only rough, and the interpolation's noise can make it far too light.", "Coordinates of k are in the reciprocal axes of the conventional cell.", "The remaining notes are on the crystal's structure and ground state.", "r²SCAN puts Cu's and Ag's filled d levels too high, so such a compound's gap is typically 0.8 to 1.5 eV too narrow, and can close."], "structure": {"cell": {"a": 5.009, "b": 8.322, "c": 8.889, "beta": 90.42}, "sites": [["Ag", "2a", 0.0392, 0, -0.0018], ["Ag", "2a", 0.459, 0.0055, 0.5073], ["Zn", "2a", 0.0555, 0.6927, 0.6689], ["Zn", "2a", 0.4785, 0.6879, 0.171], ["P", "2a", 0.0211, 0.3098, 0.6652], ["P", "2a", 0.4368, 0.2979, 0.1655], ["O", "2a", 0.1574, 0.7789, 0.474], ["O", "2a", 0.1641, 0.8195, 0.1967], ["O", "2a", 0.1734, 0.4703, 0.6519], ["O", "2a", 0.2301, 0.1745, 0.6821], ["O", "2a", 0.2565, 0.798, 0.8266], ["O", "2a", 0.3243, 0.2101, 0.3039], ["O", "2a", 0.3289, 0.4717, 0.163], ["O", "2a", 0.3403, 0.2139, 0.0199]], "relaxed_in": "r²SCAN", "starting_structure": "a calculated one from the Alexandria database"}, "values": {"electron_mass_mₑ": 0.45, "electron_masses_by_direction_mₑ": {"at 2° from the normal to the bc plane": 0.43, "at 2° from c": 0.45, "along b": 0.46}, "electron_density_of_states_mass_mₑ": 0.44, "effective_density_of_conduction_states_at_300_K_per_cm3": 7.3e+18, "conduction_bottom_at": "Γ", "distance_to_the_next_conduction_band_eV": 2.05, "hole_mass_mₑ": 13, "hole_masses_by_direction_mₑ": {"along b": 6.7, "at 23° from [10−1]": 14, "at 8° from [101]": "over 50"}, "hole_density_of_states_mass_mₑ": 13, "effective_density_of_valence_states_at_300_K_per_cm3": 1.2e+21, "valence_top_at": "near k = (0.33, 0, 0.22)", "distance_to_the_next_valence_band_eV": 0.0}, "ground_state": {"method": "r²SCAN", "program": "dft", "energy_above_hull_meV_per_atom": 9, "magnetic_order": "none"}, "notes_on_the_results": {"notes": ["Holes, whose edge lies at a point near k = (0.33, 0, 0.22): 6.74 mₑ along b, 14.2 at 23° from [10−1] and 52 at 8° from [101], with a harmonic mean of 12.6. Their density-of-states mass, with all bands and valleys, is 13.0 mₑ. At the edge's own wavevector, the next band lies 0.09 eV lower. Among the states within 0.1 eV of the edge, that vertical distance falls to zero.", "The remaining notes are on the crystal's structure and ground state.", "The crystal lies 9 meV per atom above another structure of this formula, a measured one (COD 2228075) in space group P2_1/c."]}, "run_times": {"this_property": ["r²SCAN single point with band energies, 6 runs (28 atoms, 24 k-points): from 16 s (bands at 46 k-points) to 1.7 min (bands at 320 k-points) on 16 vCPUs (AMD EPYC), summing to 6.2 min.", "r²SCAN single point with band energies (28 atoms, 24 k-points, bands at 1 k-point): 19 s on 4 vCPUs (AMD EPYC).", "BoltzTraP2, band interpolation and Boltzmann transport (28 atoms, 9 bands, 600 irreducible k-points): 24 s on 4 vCPUs (Intel Xeon).", "Together these used 1.7 vCPU-hours."]}}